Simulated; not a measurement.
{"formula": "Sr2Mg4Ag3Zn", "space_group": "P-4m2", "property": "optical response and colour of a metal", "method": {"name": "r²SCAN", "program": "dft", "known_error": "In our tests on 21 metals, its reflectance near 633 nm missed the measured one by 4 percentage points in the median, but by 19 to 28 in copper, TiN and AuAl₂, and in an earlier test by 38 in VN."}, "notes": ["The spectrum is that of independent particles, without local fields or spin–orbit coupling. The free electrons' damping isn't calculated, but taken as 0.1 eV. The transitions between bands are smeared by 0.1 eV, and their lifetimes, which would smooth peaks and dips, are left out.", "A reflectance is a flat surface's at normal incidence, and the colour is that of its mirror reflection in daylight. They and ε are means over polarisations. The film is free-standing and has that mean ε, and the sunlight is AM1.5G. The sphere is far smaller than the wavelength, and a value for a range is a mean over photon energy.", "r²SCAN puts the filled d bands of Ag too high, so any transitions from them begin too low, in a true metal by some tenths of an eV.", "The lowest plasmon is taken as the first energy at which ε₁ rises through zero with an ε₂ under 2, or under 5 if that zero is sharp. The strongest peak of energy loss can lie far higher. Over 8 eV ε₁ often grazes zero, so the plasmon can be many eV wide, and another zero could have counted. Its energy hasn't been tested against measurement."], "values": {"unscreened_plasma_energy_of_free_electrons_eV": 5.0, "least_unscreened_plasma_energy_over_polarisations_eV": 4.16, "polarisation_of_plasmon_and_onset": "across c", "lowest_plasmon_eV": 8.59, "interband_onset_eV": null, "reflectance_percent": {"450 nm": 79, "550 nm": 83, "633 nm": 84, "650 nm": 84}, "permittivity_at_633_nm": {"ε1": -17, "ε2": 7.1}, "interband_ε2": {"0.5 eV": 99, "0.75 eV": 58, "1 eV": 42, "1.25 eV": 21, "1.5 eV": 14, "2 eV": 6.2, "3 eV": 2.3, "5 eV": 2.4}, "plasmonic_quality_−ε1/ε2_at_633_nm": 2.4, "colour_CIELAB": {"L*": 93, "a*": 0, "b*": 3, "C*": 3}, "sunlight_absorbed_by_an_opaque_piece_percent": 18, "daylight_through_a_10_nm_film_percent": 44, "width_of_hyperbolic_range_eV": 0.0, "absorption_of_a_small_sphere_in_water_um2_per_um3": {"400 to 700 nm": 32, "700 to 1350 nm": 2.5}, "mean_interband_ε2_from_800_to_2500_nm": 42}, "structure": {"cell": {"a": 4.768, "c": 10.976}, "sites": [["Sr", "2g", 0, 0.5, 0.2627], ["Mg", "1a", 0, 0, 0], ["Mg", "1b", 0.5, 0.5, 0], ["Mg", "2g", 0, 0.5, 0.6183], ["Ag", "1c", 0.5, 0.5, 0.5], ["Ag", "2g", 0, 0.5, 0.8659], ["Zn", "1d", 0, 0, 0.5]], "relaxed_in": "r²SCAN", "starting_structure": "a calculated one from the Alexandria database"}, "ground_state": {"method": "r²SCAN", "program": "dft", "energy_above_hull_meV_per_atom": 66, "magnetic_order": "none"}, "notes_on_the_results": {"notes": ["The free electrons' plasma energy is 5.00 eV (5.4 across c and 4.2 along c). The plasmon is given for light polarised across c, where the crystal conducts best. With the transitions between bands, the lowest plasmon lies at 8.59 eV, where that polarisation's ε₁ rises through zero and ε₂, with the free electrons' part, is 0.82.", "Up to 8 eV, the mean ε₂ of the transitions between bands has local peaks of 3.2 at 3.8 eV and 3.3 at 5.5 eV. For light polarised across c, the ε₂ of the transitions between bands is already over 1 at 0.3 eV, the lowest energy that is looked at, so no onset is given. A clear window, in which it stays under 1 just above the plasmon, is looked for only where the plasmon lies under 5 eV.", "At 633 nm, depending on the polarisation, it reflects 85% across c and 83% along c, a contrast of 2 points.", "Between 0.5 and 5 eV, a small sphere of it in water absorbs with its most prominent peak at 4.40 eV, where its cross-section for each volume is 131 μm² per μm³ and ε is −2.3 + 2.5i for the polarisation that absorbs most. The sphere's plasmon needs ε₁ near −3.5 and a small ε₂."]}, "run_times": {"this_property": ["r²SCAN single point with independent-particle optics (10 atoms, 256 k-points, 128-point k-mesh for the optics, 149 bands, k·p interpolation between the k-points): 1.7 min on 4 vCPUs (AMD EPYC)."]}}